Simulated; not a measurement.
{"formula": "Ba2ZrVO6", "space_group": "I4/mmm", "property": "surface energy and band edges", "of": {"face": "(1 0 1)", "termination": "half a plane of Zr, with BaO3 at 1.21 Å beneath it as cut"}, "method": {"name": "r²SCAN+U (U = 1 eV on V) on a slab", "program": "dft"}, "notes": ["The cut leaves half of one plane on each side, and a face that ends in a whole plane can have very different values.", "The cut breaks 20.9 Ba–O (2.87 to 2.91 Å) and 10.4 Zr–O (2.09 to 2.14 Å) bonds per nm², for the two new faces together.", "In the slab, the orbitals that have a U started from the crystal's own filling. The free atoms were slightly shaken. The outer ions' other fillings weren't searched, and one may lie lower.", "The slab is bare and stoichiometric. A learned potential (PET-OMat) chose its cut and starting positions, from which r²SCAN+U relaxed it.", "The remaining notes are on the crystal's structure and ground state.", "r²SCAN+U can choose the wrong magnetic order, or give one to a crystal that really has none.", "A U can give moments to a compound with one d electron that really has none, as it does the metal SrVO₃, and VO₂, whose ions really pair."], "caution": "Some of these results are doubtful; see the notes after them.", "structure": {"cell": {"a": 5.806, "c": 8.027}, "sites": [["Ba", "4d", 0, 0.5, 0.25], ["Zr", "2a", 0, 0, 0], ["V", "2b", 0, 0, 0.5], ["O", "4e", 0, 0, 0.2663], ["O", "8h", 0.2547, 0.2547, 0]], "relaxed_in": "r²SCAN+U (U = 1 eV on V)", "starting_structure": "a calculated one from the Alexandria database", "slab": {"atoms": 60, "thickness_A": 14.1, "surface_cell": {"a": 5.74, "b": 10.02, "gamma": 90.7}}}, "values": {"surface_energy_J_per_m2": null, "ionisation_energy_eV": null, "electron_affinity_eV": null}, "ground_state": {"method": "r²SCAN+U", "program": "dft", "energy_above_hull_meV_per_atom": 38, "magnetic_order": "antiferromagnetic"}, "notes_on_the_results": {"notes": ["Those differ slightly, which adds to the error of any difference between the runs, and can by itself fail a check.", "The slab, or the cell that it's set against, may not have kept the crystal's state of spins and orbitals, since the slab has under a quarter of that cell's gap. So its figures are unreliable, and none is given as a value.", "The remaining notes are on the crystal's structure and ground state.", "The lowest calculated mixture of competing phases rests on the fitted energy of V, with which that metal's compounds are usually off by 0.1 eV for each of its atoms, and seldom by over 0.3. Alloys and other metal-rich compounds of V are left out in r²SCAN+U, and one of them might lower the mixture."], "on_the_method": {"known_error": "None applies, since it gives no value."}}, "run_times": {"this_property": ["The learned potential PET-OMat, first guess at the structure, which DFT may not use (20 atoms): 8 s on 4 vCPUs (AMD EPYC).", "The learned potential PET-OMat, screening and relaxations of candidate slabs, 5 runs: from 83 s (at most 96 atoms, 1 face) to 18 min (at most 200 atoms, 5 faces) on 16 vCPUs (AMD EPYC), summing to 26 min.", "r²SCAN+U single point, 11 runs (spin-polarised): from 8 s (20 atoms, 5×5×5 k-mesh) to 9.3 min (100 atoms, 15 k-points, cell with vacuum) on 16 vCPUs (AMD EPYC), summing to 27 min.", "r²SCAN+U single point (100 atoms, 60 k-points, spin-polarised, cell with vacuum): 13 min on 32 vCPUs (AMD EPYC).", "r²SCAN+U relaxation in a fixed cell, 8 runs (spin-polarised): from 81 s (20 atoms, 120 k-points, 6 steps) to 16 min (60 atoms, 28 k-points, cell with vacuum, 14 steps) on 16 vCPUs, summing to 43 min.", "r²SCAN+U single point with band energies (60 atoms, 25 k-points, bands at 38 k-points, spin-polarised, cell with vacuum): 3.4 min on 16 vCPUs (AMD EPYC).", "r²SCAN+U single point with band energies, 2 runs (20 atoms, bands at 1 k-point, spin-polarised): 16 s (32 k-points) and 25 s (64 k-points) on 4 vCPUs (Intel Xeon).", "HSE06 single point with band energies (20 atoms, 32 k-points, bands at 2 k-points, spin-polarised): 50 s on 16 vCPUs (AMD EPYC).", "HSE06 single point (40 atoms, 9 k-points, spin-polarised, cell with vacuum): 15 min on 16 vCPUs (AMD EPYC).", "r²SCAN+U single point (100 atoms, 16 k-points, spin-polarised, cell with vacuum): 11 min on 32 vCPUs (AMD EPYC).", "Together these used 43 vCPU-hours.", "These runs were for 4 cuts of its faces together."]}}